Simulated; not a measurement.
{"formula": "SnGe6Se8", "space_group": "R-3", "property": "spin–orbit splittings at the band edges", "method": {"name": "r²SCAN with spin–orbit coupling", "program": "dft", "known_error": "In our tests on 11 semiconductors with no atom heavier than tellurium, r²SCAN's split-off energies were typically 5% under the measured ones (in Carrier and Wei, arXiv:cond-mat/0403409), while its gaps are usually too narrow, and its spin splittings have had only one test against measurement (Sakano et al., arXiv:1205.3005)."}, "notes": ["The bands, and so the gap, were made self-consistent with spin–orbit coupling, with no atom moved.", "The crystal has an inversion, which with time reversal keeps every level twofold, so no band's spins are split.", "Coordinates of k are in the reciprocal axes of the conventional cell."], "caution": "The crystal's structure or ground state is in some doubt; see the notes after the results.", "structure": {"cell": {"a": 9.189, "c": 15.942}, "sites": [["Sn", "3a", 0, 0, 0], ["Ge", "18f", 0.0042, 0.2418, 0.3624], ["Se", "6c", 0, 0, 0.2829], ["Se", "18f", 0.0356, 0.7709, 0.0926]], "relaxed_in": "r²SCAN+rVV10", "starting_structure": "a calculated one from the Alexandria database"}, "values": {"r²SCAN_gap_without_the_coupling_eV": 0.6, "r²SCAN_gap_with_the_coupling_eV": 0.59, "valence_top_at": "near k = (0.4, −0.31, 1.08)", "conduction_bottom_at": "near k = (0, 0, 1)", "valence_spin_splitting_meV": 0, "valence_spin_splitting_coefficient_α_eV_Å": 0, "conduction_spin_splitting_meV": 0, "conduction_spin_splitting_coefficient_α_eV_Å": 0}, "ground_state": {"method": "r²SCAN+rVV10", "program": "dft", "energy_above_hull_meV_per_atom": 85, "magnetic_order": "none"}, "notes_on_the_results": {"notes": ["Without the coupling, neither edge is a threefold level that lies clear of the other bands, so no split-off energy is given.", "The remaining notes are on the crystal's structure and ground state.", "At its size, the gap in r²SCAN+rVV10 is typically 20 to 40% too narrow, by our tests, and can be under half the real one."]}, "run_times": {"this_property": ["r²SCAN single point, 2 runs (15 atoms): 7 s (3×3×3 k-mesh) and 22 s (5×5×5 k-mesh) on 4 vCPUs (Intel Xeon).", "r²SCAN single point with band energies, 2 runs (15 atoms, 4×4×4 k-mesh): 16 s (bands at 32 k-points) and 17 s (bands at 82 k-points) on 16 vCPUs (Intel Xeon).", "r²SCAN single point with band energies (15 atoms, 4×4×4 k-mesh, bands at 15 k-points): 22 s on 4 vCPUs (Intel Xeon).", "r²SCAN+SOC single point with band energies (15 atoms, 50 k-points, with a search for the band edges over many further k-points): 26 s on 16 vCPUs (Intel Xeon).", "Together these used 19 vCPU-minutes."]}}